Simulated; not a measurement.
{"formula": "BaGeIrO6", "space_group": "P312", "property": "refractive index and optical absorption", "method": {"name": "r²SCAN by independent particles, moved to HSE06's gap, without excitons, local fields, phonons or spin–orbit coupling", "program": "dft", "known_error": "We have no test on magnets, and in our tests on 54 other crystals with direct gaps over 1.2 eV, it missed the refractive index measured below the gap by 3% on average."}, "notes": ["Spin–orbit coupling, which is left out, may change the gap and this spectrum.", "The onsets share the error of HSE06's gap. In our one test on a magnet of a 4d or 5d metal HSE06's gap was about 2 eV wider than the measured one, and in 44 magnetic insulators of 3d metals it missed by 0.7 eV on average.", "The remaining notes are on the crystal's structure and ground state.", "The magnetic orders were compared without spin–orbit coupling, which is strong on Ir, and can change which is lowest.", "r²SCAN can choose the wrong magnetic order, or give one to a crystal that really has none."], "caution": "Some of these results are doubtful; see the notes after them.", "structure": {"cell": {"a": 5.109, "c": 5.809}, "sites": [["Ba", "1a", 0, 0, 0], ["Ge", "1d", "1/3", "2/3", 0.5], ["Ir", "1f", "2/3", "1/3", 0.5], ["O", "6l", 0.0039, 0.3833, 0.6831]], "relaxed_in": "r²SCAN", "starting_structure": "a calculated one from the Alexandria database"}, "values": {"refractive_index_at_long_wavelengths": 2.29, "electronic_permittivity": 5.26, "refractive_index_at_589_nm": 2.52, "refractive_index_at_589_nm_by_polarisation": {"across c": 2.67, "along c": 2.26}, "birefringence_at_long_wavelengths": 0.319, "birefringence_at_589_nm": 0.605, "abbe_number": null, "onset_of_direct_absorption_at_1_per_μm_eV": 1.74, "onset_above_band_gap_eV": 0.08, "onset_of_direct_absorption_at_10_per_μm_eV": 2.02, "direct_absorption_at_589_nm_per_μm": 12, "efficiency_of_an_ideal_solar_cell_0.5_μm_thick_by_direct_absorption_percent": 26.4}, "ground_state": {"method": "r²SCAN", "program": "dft", "energy_above_hull_meV_per_atom": 22, "magnetic_order": "antiferromagnetic", "kind_of_order_is_decided_in_this_method": false}, "notes_on_the_results": {"notes": ["Every transition is moved up by 1.22 eV, which makes the least direct gap 1.72 eV, as in HSE06. The band gap in HSE06 is 1.65 eV, and without phonons nothing is absorbed between the two.", "The transition across r²SCAN's least direct gap is weak: its Kane energy 2|p|²/m is 0.04 eV, as a mean over polarisations (0.05 across c and 0.02 along c). No transition at that point up to 3.0 eV higher has a mean Kane energy of 1 eV.", "Some polarisation reaches 1 per μm at 1.72 eV, and at 1.89 eV all of them do, a spread of 0.18 eV. By axis, it is first reached at 1.73 eV across c and 1.82 eV along c.", "Up to 9 eV, the mean ε₂, smoothed by 0.1 eV, has peaks of 3.6 at 2.6 eV, 5.0 at 3.6 eV, 1.3 at 5.7 eV and 4.9 at 7.6 eV.", "Light of 589 nm lies above the direct gap, so the index there is the real part of a complex one, which we haven't tested and which can change fast with the wavelength. The mean index rises by 0.1382 from 656 to 486 nm, for an Abbe number of 11.0, which doesn't count, since the crystal absorbs at or near those wavelengths.", "Sunlight (AM1.5G) offers 23.9 mA/cm² above the band gap of 1.65 eV, of which a film 500 nm thick on a mirror, with no reflection at its front, absorbs 21.2 by direct transitions. With only the radiative loss of a perfect absorber with that gap, a film's efficiency would be 26.4%. That is as uncertain as the absorption near the edge.", "The shift exceeds the gap that it corrects, so the strength of the absorption near the edge is uncertain. Where that absorption is strong, the index is uncertain too, even at long wavelengths. In a magnet one shift for all transitions is crude, and those within an ion's own shell, which colour many such crystals, are missing. Its magnetic order, with its orbitals, has less symmetry than the given structure, and so adds to any difference between polarisations. Domains, or warmth, would average that part out. If p, d or f levels of Ir form a band edge, spin–orbit coupling mixes them, which can brighten a weak or forbidden transition, though not one that parity forbids, and can shrink the spread between polarisations.", "The order of its spins splits polarisations that the given structure makes alike, so the spread of the onsets is unsure, and the birefringence may owe something to that order.", "HSE06 can hold up moments and open a false gap in a compound of a 4d or 5d metal that is really a metal, as many ruthenates and molybdates are.", "The remaining notes are on the crystal's structure and ground state.", "The magnetic order is undecided, since the states that were compared may fill their orbitals differently.", "Without a U, the gap in r²SCAN of a compound with moments on an open d shell can be several times too narrow."]}, "run_times": {"this_property": ["HSE06 single point with band energies (18 atoms, 24 k-points, bands at 4 k-points, spin-polarised): 56 s on 16 vCPUs (AMD EPYC).", "r²SCAN single point with independent-particle optics, 2 runs (18 atoms, 150 k-points, spin-polarised): 36 s (1 k-point for the optics, 44 empty bands) and 14 min (76 empty bands, k·p interpolation between the k-points) on 16 vCPUs (AMD EPYC).", "Together these used 4.1 vCPU-hours."]}}